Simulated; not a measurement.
{"formula": "CeB6", "space_group": "Pm-3m", "property": "a calculation that gave no result", "of": "the elastic constants, and the bulk, shear and Young's moduli, in a hybrid", "method": {"name": "small strains in a hybrid, starting from the crystal as relaxed in r²SCAN0", "program": "dft", "in_general": "The crystal is strained slightly along each independent direction, in the hybrid that relaxed it and its own magnetic order. Each cell's atoms are relaxed on a coarse k-mesh, and r²SCAN's change of stress on a fine one corrects for that, except in a magnetic or correlated insulator, or where a strain nearly closes r²SCAN's gap. The moduli are Hill's means at 0 K. The DFT code relaxes the crystal and each strained cell's atoms, and gives the stresses. Our own scripts combine them and fit the constants."}, "notes": ["Its times may leave out other runs that it had begun."], "structure": {"cell": {"a": 4.125}, "sites": [["Ce", "1a", 0, 0, 0], ["B", "6f", 0.2003, 0.5, 0.5]], "relaxed_in": "r²SCAN0", "starting_structure": "a measured one from the Crystallography Open Database"}, "notes_on_the_results": {"notes": ["The electrons did not reach self-consistency."]}, "run_times": {"this_calculation": ["r²SCAN relaxation in a fixed cell for the elastic constants, 7 runs (7 atoms, 16×16×16 k-mesh, spin-polarised): from 60 s (4 steps) to 5.5 min (5 steps) on 16 vCPUs, summing to 29 min.", "r²SCAN0 relaxation in a fixed cell for the elastic constants, 2 runs (7 atoms, 216 k-points, spin-polarised, 4 steps): 3.3 to 3.7 min each on 16 vCPUs (AMD EPYC).", "r²SCAN0 relaxation in a fixed cell for the elastic constants, with its SCF unconverged, 2 runs (7 atoms, 216 k-points, spin-polarised): 37 to 48 s each on 16 vCPUs (AMD EPYC).", "Together these used 9.8 vCPU-hours."]}}